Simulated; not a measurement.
{"formula": "TaPt3", "space_group": "Pmmn", "property": "relaxed structure and formation energy", "method": {"name": "r²SCAN", "program": "our DFT code", "known_error": "On alloys and other crystals with few anions or none in our tests, it missed measured formation enthalpies by 0.05 eV per atom and volumes by 1.5% on average."}, "notes": ["A learned potential took the relaxation's first steps, and DFT finished it. No distortion of lower symmetry was looked for, except any that an order of spins or orbitals brings, so the crystal may be unstable against one.", "The values with spin–orbit coupling rest on a further run, with no atom moved. All the others leave it out. In our tests on six compounds, our DFT code and VASP differed by 0.01 eV per atom on average in the coupling's effect on the formation energy.", "The hull is built from a list of measured and predicted phases of these elements, in the same method. Most of those were relaxed by a learned potential and then loosely by DFT, which in a few left the potential's cell as it was.", "In our tests the cohesive energies of 22 transition metals missed by 0.4 eV per atom on average, and a compound carries its elements' errors in proportion.", "The states at the Fermi level are averaged over about 0.1 eV.", "A label such as Pt1 counts that element's sites, in the structure's order.", "The formation energy is relative to bcc Ta and fcc Pt."], "values": {"formation_energy_eV_per_atom": -0.765, "energy_above_hull_meV_per_atom": 0, "cohesive_energy_eV_per_atom": 7.01, "band_gap_eV": 0.0, "states_at_fermi_level_per_eV_per_atom": 0.5, "unenhanced_sommerfeld_coefficient_mJ_per_K2_per_mol_of_atoms": 1.17, "density_g_per_cm3": 20.4, "volume_Å3_per_atom": 15.59, "magnetic_order": "none", "formation_energy_with_spin_orbit_eV_per_atom": -0.746, "band_gap_with_spin_orbit_eV": 0.0, "states_at_fermi_level_with_spin_orbit_per_eV_per_atom": 0.49, "dimensions_of_bonding": 3, "is_polar": false, "nearest_neighbours_Å": {"Ta–Pt": 2.77, "Pt–Pt": 2.78}, "neighbours": {"Ta": "12 Pt at 2.77 to 2.84 Å [anticuboctahedron]", "Pt1": "4 Ta (2 at 2.77 and 2 at 2.78 Å) and 8 Pt (2 at 2.78, 4 at 2.82 and 2 at 2.85 Å) [anticuboctahedron]", "Pt2": "8 Pt at 2.78 to 2.85 Å and 4 Ta (1 at 2.79, 2 at 2.81 and 1 at 2.84 Å) [anticuboctahedron]"}, "shortest_distances_of_other_pairs_Å": {"Ta–Ta": 3.93}, "lowest_mixture_of_other_formulas": [{"formula": "TaPt5", "space_group": "Cmmm", "share_of_atoms": 0.5, "formation_energy_eV_per_atom": -0.566, "structure_is_from": "Alexandria"}, {"formula": "TaPt2", "space_group": "Cmcm", "share_of_atoms": 0.5, "formation_energy_eV_per_atom": -0.817, "structure_is_from": "the Materials Project"}], "energy_above_that_mixture_meV_per_atom": -73}, "measured": ["Measured at an unlisted temperature: a = 4.560 Å, b = 5.538 Å and c = 4.874 Å (Transactions of the Metallurgical Society of AIME 233, 855, 1965; COD 1523694). The relaxed volume is 1.3% larger. In the measured cell, the relaxed fractional coordinates put every atom within 0.06 Å of its measured place.", "Measured: volume 15.39 Å³/atom (diffraction)."], "structure": {"origin_choice": 2, "cell": {"a": 4.583, "b": 5.56, "c": 4.895}, "sites": [["Ta", "2a", 0.25, 0.25, 0.1596], ["Pt", "2b", 0.25, 0.75, 0.158], ["Pt", "4e", 0.25, -0.0001, 0.6657]], "relaxed_in": "r²SCAN", "before_relaxation": {"source": "a measured one from the Crystallography Open Database", "space_group": "Pmmn", "origin_choice": 2, "cell": {"a": 4.56, "b": 5.538, "c": 4.874}, "sites": [["Ta", "2a", 0.25, 0.25, 0.155], ["Pt", "2b", 0.25, 0.75, 0.155], ["Pt", "4e", 0.25, 0, 0.655]]}}, "notes_on_the_results": {"notes": ["Another structure of this formula, a measured one (COD 1523695) in space group P2_1/m, lies 4 meV per atom below the crystal, which counts as a tie, and has nearly the same volume.", "The relaxed crystal is itself among the listed phases, one from the Materials Project, and the Materials Project or the COD lists a sample in its space group.", "No lower state came from starting with parallel spins."]}, "run_times": {"relaxation_and_ground_state": ["Our DFT code, r²SCAN single point, 5 runs (8 atoms): from 6 s (280 k-points, light settings) to 44 s (280 k-points, spin-polarised, light settings) on 4 vCPUs, summing to 2.1 min.", "Our DFT code, r²SCAN relaxation (8 atoms, 300 k-points, 5 steps): 32 s on 16 vCPUs (Intel Xeon).", "Our DFT code, r²SCAN single point with band energies (8 atoms, 360 k-points, bands at 305 k-points): 13 s on 16 vCPUs (Intel Xeon).", "Our DFT code, r²SCAN single point with density of states (8 atoms, 192 k-points, 1,536-point k-mesh for the density of states): 4 s on one H100 GPU.", "Our DFT code, r²SCAN+SOC single point with density of states (8 atoms, 192 k-points, 1,536-point k-mesh for the density of states): 9 s on one H100 GPU.", "Together these used 20 vCPU-minutes and 13 s of an H100."]}}